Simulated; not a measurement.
{"formula": "PrRuSi2", "space_group": "P2_1/m", "property": "Mössbauer parameters", "of": {"nucleus": "99Ru"}, "method": {"name": "r²SCAN", "program": "our DFT code", "known_error": "In our tests its isomer shifts missed 11 measured ones by 0.06 mm/s on average, of a range of 1.9."}, "notes": ["The parameters are for atoms at rest. Velocities are for the γ ray of 89.4 keV. The coupling is eQVzz, for the excited level's tabulated quadrupole moment Q of +231 mb (Stone, IAEA, INDC(NDS)-0833, 2021).", "The isomer shift is against Ru metal, from the density at the nucleus by a straight line that is fitted to the measured shifts of 11 sites. Four of those are complex ions, which we calculated in salts of our own choice. We haven't compared this nucleus's calculated couplings with measured ones. Any hyperfine field from the 4f moments of Pr is left out.", "The remaining notes are on the crystal's structure and ground state.", "Pr is calculated as trivalent, with its 4f electrons held in the core, so their moment and levels are left out. Its PAW file is pslibrary's, regenerated with an added f projector that was set by agreement with VASP."], "caution": "The crystal's structure or ground state is in some doubt; see the notes after the results.", "values": {"sites": {"Ru": {"isomer_shift_mm_per_s": -0.27, "quadrupole_coupling_mm_per_s": -0.24, "Vzz_1e21_V_per_m2": -3.16, "asymmetry": 0.18, "Vzz_axis": "at 64° to its shortest bond (to Si)"}}}, "structure": {"cell": {"a": 4.494, "b": 4.101, "c": 8.317, "beta": 102.31}, "sites": [["Pr", "2e", 0.09, 0.25, 0.2015], ["Ru", "2e", 0.3804, 0.25, 0.6114], ["Si", "2e", 0.4624, 0.25, 0.9072], ["Si", "2e", 0.8307, 0.25, 0.5066]], "relaxed_in": "r²SCAN", "starting_structure": "a measured one from the Crystallography Open Database"}, "ground_state": {"method": "r²SCAN", "program": "our DFT code", "energy_above_hull_meV_per_atom": 0, "magnetic_order_without_4f_moments": "none"}, "notes_on_the_results": {"notes": ["By Löwdin's projections, Ru's d orbitals hold 7.56 electrons, and dxy + dx²−y² − (dxz + dyz)/2 − dz² is −0.01, with z along the axis of Vzz. These counts move charge from anions to cations, so they compare only between sites with like neighbours, and to about 0.03 electron. A positive imbalance makes Vzz more positive, but uneven p orbitals, which aren't counted, often outweigh it.", "The remaining notes are on the crystal's structure and ground state.", "Learned potentials relaxed some other structures of this formula and put them higher, and DFT didn't calculate them, so one may still be lower."]}, "run_times": {"this_property": ["Our DFT code, r²SCAN single point with electric field gradients, 2 runs (8 atoms): 13 s (1,260 k-points) and 21 s (2,640 k-points) on 16 vCPUs (AMD EPYC).", "Our DFT code, r²SCAN single point (8 atoms, 594 k-points): 10 s on 16 vCPUs (AMD EPYC).", "Together these used 12 vCPU-minutes."]}}